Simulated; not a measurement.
{"formula": "BaPdCuAl5", "space_group": "Imm2", "property": "electric field gradients and quadrupole couplings", "method": {"name": "r²SCAN", "program": "dft", "known_error": "In our tests on 74 crystals, 83 quadrupole couplings of various elements lay typically 10% from the measured ones, and within 25% four times in five, though small ones can be far off."}, "caution": "Some of these results are doubtful; see the notes after them.", "structure": {"cell": {"a": 4.152, "b": 7.311, "c": 10.163}, "sites": [["Ba", "2a", 0, 0, 0], ["Pd", "2b", 0, 0.5, 0.2278], ["Cu", "2b", 0, 0.5, 0.7603], ["Al", "2b", 0, 0.5, 0.9918], ["Al", "4d", 0, 0.1842, 0.3383], ["Al", "4d", 0, 0.187, 0.6567]], "relaxed_in": "r²SCAN", "starting_structure": "a calculated one from the Open Quantum Materials Database"}, "values": {"sites": null}, "ground_state": {"method": "r²SCAN", "program": "dft", "energy_above_hull_meV_per_atom": 0, "magnetic_order": "none"}, "notes_on_the_results": {"notes": ["The gradients are for atoms at rest. Vzz is the tensor's principal value of largest size, in 10²¹ V/m², and η its asymmetry. C_Q is the size of eQVzz/h, for ⁶³Cu, which has spin 3/2 and Q = −220 mb (Stone, IAEA, INDC(NDS)-0833, 2021). A site's number counts its element's sites in the structure's order. None is given as a value, since a gradient at Cu didn't settle.", "The gradient at Cu didn't settle, since its Vzz of about +0.10 changes by 0.12 on a coarser mesh of k-points.", "Vzz at other sites: Ba +9.49, Pd +1.00 (with η = 0.92, so of unsure sign), Al1 −4.16, Al2 −1.98, Al3 +2.13. Vzz at Pd is unsure, since it changes much with the k-points.", "At another element's site that isn't called unsure, a coarser mesh of k-points may change the gradient by up to a quarter, or by 0.04 × 10²¹ V/m² where it is small."]}, "run_times": {"this_property": ["r²SCAN single point with electric field gradients, 2 runs (8 atoms): 13 s (1,215 k-points) and 24 s (2,560 k-points) on 16 vCPUs (AMD EPYC)."]}}